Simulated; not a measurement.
{"formula": "RbCeNiSe3", "space_group": "Cmcm", "property": "electric field gradients and quadrupole couplings", "method": {"name": "r²SCAN+rVV10", "program": "our DFT code", "known_error": "In our tests on 74 crystals, none a known magnet or with a U, 83 quadrupole couplings lay typically 10% from the measured ones, but small ones can be far off, and in four salts with nearly degenerate d orbitals Fe's Mössbauer splittings were mostly 1.6 to 3 times too large."}, "notes": ["The gradients are for atoms at rest. Vzz is the tensor's principal value of largest size. A coupling is the size of eQVzz/h, for the isotope's tabulated quadrupole moment Q (Stone, IAEA, INDC(NDS)-0833, 2021). A site's number counts its element's sites in the structure's order.", "Spin–orbit coupling is left out, which can move the gradients at and beside Ce. In our tests it moved some heavy elements' by next to nothing, and Bi's in Bi₂Se₃ by over half.", "The gradient at Ni is less sure than the known error says. In our repeats of gradients over 0.3 × 10²¹ V/m² that passed our other checks, our DFT code's and VASP's sizes differed by over a quarter at 17 of 48 sites of Ni and 12 of 44 of Ir, against 4% of all others.", "The gradients are those of the magnetic state, whose order, uneven filling of the orbitals or slight distortion can give a site a gradient or an asymmetry that the structure's symmetry forbids. Where it makes a site's atoms differ, the largest is given. An NQR line leaves out the hyperfine field of that order, which would split it.", "The remaining notes are on the crystal's structure and ground state.", "r²SCAN leaves the 4f electron of trivalent Ce at the Fermi level, which can make an insulator a metal. A partly filled 4f shell has several states in r²SCAN, and a calculation can end in one that is up to 0.1 eV per atom above the lowest.", "r²SCAN's large moments can open a gap in a chalcogenide or pnictide of Fe, Co or Ni that is really a metal, as FeSe is, though a real gap may also be over twice as wide.", "r²SCAN+rVV10 can choose the wrong magnetic order, or give one to a crystal that really has none."], "caution": "Some of these results are doubtful; see the notes after them.", "values": {"sites": {"Rb": {"Vzz_1e21_V_per_m2": -1.45, "asymmetry": 0.99, "isotope": "87Rb", "quadrupole_coupling_size_MHz": 4.69, "highest_NQR_line_MHz": 2.7}, "Ce": {"Vzz_1e21_V_per_m2": null}, "Ni": {"Vzz_1e21_V_per_m2": 15.7, "asymmetry": 0.67, "isotope": "61Ni", "quadrupole_coupling_size_MHz": 61.4, "highest_NQR_line_MHz": 32.9}, "Se1": {"Vzz_1e21_V_per_m2": 11.3, "asymmetry": 0.98}, "Se2": {"Vzz_1e21_V_per_m2": 10.7, "asymmetry": 0.16}}}, "structure": {"cell": {"a": 4.134, "b": 14.727, "c": 10.901}, "sites": [["Rb", "4c", 0, 0.2597, 0.25], ["Ce", "4a", 0, 0, 0], ["Ni", "4c", 0, 0.5361, 0.25], ["Se", "4c", 0, 0.9449, 0.25], ["Se", "8f", 0, 0.3739, 0.5663]], "relaxed_in": "r²SCAN+rVV10", "starting_structure": "a calculated one from the Alexandria database"}, "ground_state": {"method": "r²SCAN+rVV10", "program": "our DFT code", "energy_above_hull_meV_per_atom": 53, "magnetic_order": "antiferromagnetic"}, "notes_on_the_results": {"notes": ["In 10²¹ V/m², Vzz comes out as +7.02 (asymmetry 0.69) at Ce. That isn't given as a value, since the f shell may be partly filled, and this calculation can't be relied on for which of its orbitals are filled.", "Where the asymmetry is near 1, Vzz's sign and axis say little.", "The remaining notes are on the crystal's structure and ground state.", "In its magnetic order, a distortion strains the crystal by up to 0.4% and shifts atoms by up to 0.08 Å, which is averaged out in the structure that is given."]}, "run_times": {"this_property": ["Our DFT code, r²SCAN+rVV10 single point with electric field gradients (24 atoms, 72 k-points, spin-polarised): 14 min on 32 vCPUs (Intel Xeon)."]}}